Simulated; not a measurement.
{"formula": "Y2O3", "space_group": "Ia-3", "property": "sound speeds, the Debye temperature, and rough estimates of the thermal conductivity", "method": {"name": "Christoffel's equation for sound, starting from the crystal as relaxed in PBE", "program": "dft", "run_in": "PBE", "by_quantity": ["Debye temperature, longitudinal speed of sound, transverse speed of sound: PBE, from the elastic constants"], "in_general": "The elastic constants, from strained cells in the ground state's own method, give the speeds and the Debye temperature. Cahill's model gives the conductivity of a glass, and Slack's formula a rough one for the crystal, with no scattering calculated and the anharmonicity guessed from Poisson's ratio. In our test on 51 measured crystals, with r²SCAN's elastic constants, Slack's was typically off by a factor of 2.6, either way. The ground state's own program gives the stresses. Our own scripts fit the elastic constants to them, and apply the published formulas."}, "structure": {"cell": {"a": 10.657}, "sites": [["Y", "8a", 0, 0, 0], ["Y", "24d", 0.2826, 0, 0.25], ["O", "48e", 0.0983, 0.1409, 0.6298]], "relaxed_in": "PBE", "starting_structure": "a measured one from the Crystallography Open Database"}, "values": {"longitudinal_sound_speed_of_a_polycrystal_in_km/s": 6.69, "shear_sound_speed_of_a_polycrystal_in_km/s": 3.56, "Debye_mean_of_the_sound_speeds_in_km/s": 3.97, "highest_sound_speed_in_any_direction_in_km/s": 6.83, "lowest_sound_speed_in_any_direction_in_km/s": 3.28, "acoustic_impedance_of_a_polycrystal_in_MRayl": 33.1, "Debye_temperature_from_the_elastic_constants_in_K": 478, "least_lattice_thermal_conductivity_at_300_K_by_Cahill's_model_in_W/(m_K)": 1.06, "lattice_thermal_conductivity_at_300_K_by_Slack's_formula_in_W/(m_K)": 3.4}, "notes_on_the_results": {"notes": ["Sound, from the elastic constants by the DFT code's PBE: in a polycrystal 6.69 km/s lengthwise and 3.56 in shear, from a bulk modulus of 138 GPa, a shear modulus of 62.6 GPa and a density of 4.96 g/cm³. Its acoustic impedance is 33.1 MRayl.", "The three waves' speeds in km/s are 6.49, 3.75 and 3.75 along a. Over all directions they range from 3.28 to 6.83.", "Debye temperature: 478 K, from a mean speed of 3.97 km/s, which is over the single crystal's directions and weights the slowest waves most.", "Cahill's model gives 1.06 W/(m K) at 300 K for the conductivity that its lattice would have as a glass, which is roughly the least that it could have.", "Slack's formula gives 3.4 W/(m K) at 300 K, for 40 atoms in the primitive cell and a Grüneisen parameter of 1.79, which is only guessed from Poisson's ratio, 0.30. No scattering of phonons was calculated."]}, "run_times": {"this_calculation": ["PBE relaxation in a fixed cell for the elastic constants, 3 runs (40 atoms, 32 k-points): from 13 s (3 steps) to 47 s (5 steps) on 16 vCPUs (AMD EPYC), summing to 1.7 min."]}}